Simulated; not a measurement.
{"formula": "Mn2Ni3Pt3", "space_group": "Pmmm", "property": "electric field gradients and quadrupole couplings", "method": {"name": "r²SCAN", "program": "our DFT code", "known_error": "These runs use our DFT code's usual PAW data, as the ground state did."}, "notes": ["The gradients are for atoms at rest. Vzz is the tensor's principal value of largest size. A coupling is the size of eQVzz/h, for the isotope's tabulated quadrupole moment Q (Stone, IAEA, INDC(NDS)-0833, 2021). A site's number counts its element's sites in the structure's order.", "Spin–orbit coupling is left out, which can move the gradients at and beside Pt. In our tests it moved some heavy elements' by next to nothing, and Bi's in Bi₂Se₃ by over half.", "The gradients are those of the magnetic state, whose order, uneven filling of the orbitals or slight distortion can give a site a gradient or an asymmetry that the structure's symmetry forbids. Where it makes a site's atoms differ, the largest is given. An NQR line leaves out the hyperfine field of that order, which would split it.", "The remaining notes are on the crystal's structure and ground state.", "r²SCAN can give a metal moments that are too large, or that the real one lacks, and can choose the wrong order."], "caution": "Some of these results are doubtful; see the notes after them.", "values": {"sites": {"Mn": {"Vzz_1e21_V_per_m2": 1.19, "asymmetry": 0.9, "isotope": "55Mn", "quadrupole_coupling_size_MHz": 9.49, "highest_NQR_line_MHz": 2.55}, "Ni1": {"Vzz_1e21_V_per_m2": -1.88, "asymmetry": 0.52, "isotope": "61Ni", "quadrupole_coupling_size_MHz": 7.37, "highest_NQR_line_MHz": 3.85}, "Ni2": {"Vzz_1e21_V_per_m2": -2.7, "asymmetry": 0.07, "isotope": "61Ni", "quadrupole_coupling_size_MHz": 10.6, "highest_NQR_line_MHz": 5.29}, "Ni3": {"Vzz_1e21_V_per_m2": 1.98, "asymmetry": 0.67, "isotope": "61Ni", "quadrupole_coupling_size_MHz": 7.77, "highest_NQR_line_MHz": 4.16}, "Pt1": {"Vzz_1e21_V_per_m2": 6.43, "asymmetry": 0.39, "Vzz_axis": "along a"}, "Pt2": {"Vzz_1e21_V_per_m2": 4.23, "asymmetry": 0.07, "Vzz_axis": "along a"}}}, "structure": {"cell": {"a": 3.694, "b": 3.794, "c": 7.537}, "sites": [["Mn", "2q", 0, 0, 0.2406], ["Ni", "1b", 0.5, 0, 0], ["Ni", "1e", 0, 0.5, 0], ["Ni", "1g", 0, 0.5, 0.5], ["Pt", "1d", 0.5, 0, 0.5], ["Pt", "2t", 0.5, 0.5, 0.24]], "relaxed_in": "r²SCAN", "starting_structure": "a calculated one from the Alexandria database"}, "ground_state": {"method": "r²SCAN", "program": "our DFT code", "energy_above_hull_meV_per_atom": 20, "magnetic_order": "ferromagnetic"}, "notes_on_the_results": {"notes": ["By Löwdin's projections in our DFT code, Pt1's d orbitals hold 9.07 electrons, and dxy + dx²−y² − (dxz + dyz)/2 − dz² is −0.07, with z along the axis of Vzz; Pt2's d orbitals hold 9.08 electrons, and dxy + dx²−y² − (dxz + dyz)/2 − dz² is −0.04, with z along the axis of Vzz. These counts move charge from anions to cations, so they compare only between sites with like neighbours, and to about 0.03 electron. A positive imbalance makes Vzz more positive, but uneven p orbitals, which aren't counted, often outweigh it.", "The gradient at Pt1 and Pt2 is what is left of large parts that cancel.", "The gradient at Ni1, Ni2 and Ni3 is less sure than the known error says. In our repeats of gradients over 0.3 × 10²¹ V/m² that passed our other checks, our DFT code's and VASP's sizes differed by over a quarter at 17 of 48 sites of Ni, against 4% of the sites of most other elements.", "At Mn, Ni1, Ni2 and Ni3, a coarser mesh of k-points may change the gradient by up to a quarter, or by 0.04 × 10²¹ V/m² where it is small.", "We haven't compared a gradient at Pt1 and Pt2 with measurement, so the known error doesn't cover it.", "Where the asymmetry is near 1, Vzz's sign and axis say little."]}, "run_times": {"this_property": ["Our DFT code, r²SCAN single point with electric field gradients (8 atoms, 3,808 k-points, spin-polarised): 2.1 min on 16 vCPUs (Intel Xeon).", "Our DFT code, r²SCAN single point with electric field gradients on a coarser k-mesh as a check (8 atoms, 1,764 k-points, spin-polarised): 1.8 min on 16 vCPUs (Intel Xeon).", "Our DFT code, r²SCAN single point (8 atoms, 880 k-points, spin-polarised): 52 s on 16 vCPUs (AMD EPYC).", "Together these used 76 vCPU-minutes."]}}